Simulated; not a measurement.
{"formula": "(C12H14N2)Cl2", "space_group": "P-1", "property": "band gap", "method": {"name": "HSE06, without phonons or spin–orbit coupling, but for the values that name the coupling", "program": "dft", "known_error": ""}, "notes": ["HSE06's band edges were sought on its k-mesh, at points where the ground state's bands lie at or near their edges, and where its own levels pointed to a narrower gap. So a place that symmetry doesn't fix is usually taken from those bands, and is only rough.", "Coordinates of k are in the reciprocal axes of the conventional cell."], "values": {"band_gap_eV": 3.29, "gap_type": "indirect, but nearly direct", "valence_top_at": "near k = (0.42, −0.08, 0.17)", "conduction_bottom_at": "zone-boundary point k = (0.5, 0, 0)", "least_direct_gap_eV": 3.32, "least_direct_gap_at": "zone-boundary point k = (0.5, 0, 0)", "band_gap_with_spin_orbit_eV": 3.28}, "structure": {"cell": {"a": 5.078, "b": 7.188, "c": 8.353, "alpha": 94.29, "beta": 102.86, "gamma": 98.97}, "sites": [["C", "2i", 0.0192, 0.4273, 0.0565], ["C", "2i", 0.0488, 0.7255, 0.7037], ["C", "2i", 0.0963, 0.5858, 0.8082], ["C", "2i", 0.1174, 0.1468, 0.2603], ["C", "2i", 0.1711, 0.7403, 0.5584], ["C", "2i", 0.2266, 0.1635, 0.1247], ["H", "2i", 0.0099, 0.7411, 0.4471], ["H", "2i", 0.1616, 0.035, 0.3364], ["H", "2i", 0.2243, 0.4858, 0.781], ["H", "2i", 0.2669, 0.2958, 0.925], ["H", "2i", 0.2836, 0.6263, 0.5403], ["H", "2i", 0.311, 0.8763, 0.5751], ["H", "2i", 0.3557, 0.0685, 0.0899], ["N", "2i", 0.1765, 0.3, 0.0272], ["Cl", "2i", 0.4705, 0.2214, 0.7612]], "relaxed_in": "r²SCAN+rVV10", "starting_structure": "a measured one from the Crystallography Open Database"}, "ground_state": {"method": "r²SCAN+rVV10", "program": "dft", "energy_above_hull_meV_per_atom": 174, "band_gap_eV": 2.48, "magnetic_order": "none"}, "notes_on_the_results": {"notes": ["At their nearest, the two edges' k-points lie 0.17 Å⁻¹ apart.", "The gap with spin–orbit coupling is HSE06's, less the 0.01 eV that the coupling takes from the gap in r²SCAN on this structure.", "The remaining notes are on the crystal's structure and ground state.", "Its volume ends 6% smaller than in the measured structure from which it began. The calculation leaves out thermal and zero-point expansion.", "Another structure of this formula, a measured one (COD 1556810) in space group P-1 too, made of separate Cl and C₁₂H₁₄N₂ groups whose atoms are bonded differently, lies 23 meV per atom below the crystal."]}, "run_times": {"this_property": ["HSE06 single point with band energies (30 atoms, 40 k-points, bands at 5 k-points): 21 s on 16 vCPUs (Intel Xeon).", "r²SCAN single point, 2 runs (30 atoms): 5 s (40 k-points) and 9 s (162 k-points) on 16 vCPUs (AMD EPYC).", "r²SCAN single point with band energies, 2 runs (30 atoms, 40 k-points): 9 s (bands at 38 k-points) and 10 s (bands at 129 k-points) on 16 vCPUs (AMD EPYC).", "r²SCAN+SOC single point with band energies (30 atoms, 40 k-points, with a search for the band edges over many further k-points): 13 s on 16 vCPUs (AMD EPYC).", "Together these used 18 vCPU-minutes.", "Of these, the runs added for a study of the band edges with spin–orbit coupling (methods run: r²SCAN, r²SCAN+SOC) used 12 vCPU-minutes.", "A calculation may also rest on runs that weren't added for it."]}}